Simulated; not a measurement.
{"formula": "Sc8CoPd2", "space_group": "C2/m", "property": "plasma frequency and Fermi velocity", "method": {"name": "r²SCAN", "program": "The DFT code and BoltzTraP2 26.3.1", "known_error": "In our tests on 28 metals, its plasma frequencies missed the measured ones by 13% in the median and were mostly too high, most of all in the magnets Fe and FeSn, at 1.7 and 2.6 times the measured."}, "notes": ["BoltzTraP2 interpolated the bands from 2185 irreducible k-points. The sums over the Fermi surface are at 300 K, without spin–orbit coupling. The plasma frequency is Drude's, unscreened. All electrons are taken to have one mean free path λ, which isn't calculated. Correlations that make electrons heavier are left out.", "These are the figures of the magnetic order that is given, and can change much with that order.", "The remaining notes are on the crystal's structure and ground state.", "r²SCAN puts the magnetic metals Cr, Fe and Co too low in energy beside many of their compounds, so one that has been made can seem unstable, most of all where that element is among its competing phases.", "r²SCAN can give a metal moments that are too large, or that the real one lacks, and can choose the wrong order."], "structure": {"cell": {"a": 15.828, "b": 4.762, "c": 6.327, "beta": 109.19}, "sites": [["Sc", "4i", 0.0951, 0, 0.4368], ["Sc", "4i", 0.1632, 0, 0.9616], ["Sc", "4i", 0.3031, 0, 0.7045], ["Sc", "4i", 0.4717, 0, 0.2071], ["Co", "2a", 0, 0, 0], ["Pd", "4i", 0.3181, 0, 0.3042]], "relaxed_in": "r²SCAN", "starting_structure": "a calculated one from the Alexandria database"}, "values": {"plasma_frequency_eV": 1.77, "rms_fermi_velocity_1e5_m_per_s": 1.64, "resistivity_times_mean_free_path_1e-16_ohm_m2": 28.1, "lowest_plasma_frequency_eV": 1.48, "highest_plasma_frequency_eV": 1.99, "resistivity_times_mean_free_path_along_best_axis_1e-16_ohm_m2": 22.2, "resistivity_times_mean_free_path_along_worst_axis_1e-16_ohm_m2": 37.7, "spin_polarisation_of_current_percent": -22}, "ground_state": {"method": "r²SCAN", "program": "dft", "energy_above_hull_meV_per_atom": 20, "magnetic_order": "ferrimagnetic"}, "notes_on_the_results": {"notes": ["The plasma frequency is 1.99 eV along b, 1.79 at 20° from c and 1.48 at 20° from the normal to the bc plane, with a root mean square of 1.77.", "The resistivity times λ is 22.2 × 10⁻¹⁶ Ω m² along b, 28.4 at 19° from c and 37.7 at 19° from the normal to the bc plane, with a harmonic mean of 28.1.", "The mean plasma frequency is 1.10 eV for the majority spin and 1.38 eV for the minority spin, which add in squares. In these sums the two spins have 0.32 and 0.59 states per eV and atom, with root-mean-square velocities of 1.72 and 1.60 × 10⁵ m/s. With one relaxation time, the current's spin polarisation is 22%, in favour of the minority spin."]}, "run_times": {"this_property": ["r²SCAN single point with band energies, 11 runs (11 atoms, 576 k-points, spin-polarised): from 53 s (bands at 304 k-points) to 82 s (bands at 546 k-points) on 16 vCPUs (AMD EPYC), summing to 13 min.", "BoltzTraP2, band interpolation and Boltzmann transport, 4 runs (11 atoms): from 4 s (15 bands, 104 irreducible k-points) to 30 s (16 bands, 2,185 irreducible k-points) on 4 vCPUs (AMD EPYC), summing to 46 s.", "Together these used 3.4 vCPU-hours."]}}